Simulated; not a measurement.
{"material": "amorphous SiO₂/largely crystalline HfO₂ with an oxide layer of 50% Ce and 50% Ga", "family": "dipole layers between amorphous silica and largely crystalline hafnia", "design": {"dopant": "Ce", "codopant": "Ga", "share": 50}, "added_cations_1e14_per_cm2": {"Ce": 3.63, "Ga": 3.63}, "method": "Learned potentials made this structure. NEP89 quenched the two films, and PET-MAD relaxed them, and then, with every mass set to 25 u, melted the middle of the stack at 5000 K, held it at 3200 K for 4.5 ps, cooled it to 1400 K in 9 ps and then to 100 K, and relaxed it. r²SCAN at 500 eV (PAW, Γ point, dipole correction) then relaxed it for up to 12 steps, towards 0.12 eV/Å. Atoms tagged 0 stayed where the potentials put them, and those tagged 2 moved as one body. The undoped stacks' and crystalline oxides' values were calculated beforehand in the DFT code, with the same PAW files. A threshold shift is the vacuum step of a blank, which is the same stack with a layer of HfO₂, less this stack's.", "check_against_measurements": "This method missed its check: for six elements, differences between mean shifts were 0.32 V off, where 0.25 was allowed and predicting no change gives 0.44. That supports a large change's direction, and not its size. The other quantities are unchecked. No measured shift was compared for Ce. No measured shift was compared for Ga.", "limits": "There is no silicon channel, gate metal or fixed charge, and the layer was put at the interface by hand. The potentials have no explicit long-range electrostatics. PET-MAD's energies favour large dipoles more than r²SCAN's do, so it probably exaggerates differences between layers. The slab's free faces can set its gap. The melt's height is fixed by an assumed volume for each oxide, which the added thickness mostly repeats.", "note": "This is one small glass. Its step scatters from glass to glass by 0.6 to 1.2 V, depending on the layer, so only the mean of many is a prediction. A state's shares are as the DFT code divides it among the atoms, and another division would give other shares.", "zero_of_the_shifts": "The blank only adds HfO₂ to HfO₂, which should shift nothing, yet its vacuum step lies 0.26 ± 0.05 V from that of the stack with no layer, for an unknown cause. So the zero of these shifts is unsure by about that much, and those from the blank were mostly more negative than the measured ones. This layer's mean shift is negative from the blank and positive from the stack with no layer, so the calculation doesn't show which way it moves a threshold.", "threshold_shift_of_all_cells_V": {"mean": -0.253, "standard_error": 0.059, "cells": 126, "mean_from_the_stack_with_no_layer": 0.024}, "r2SCAN": {"vacuum_step_hafnia_less_silica_eV": -0.229, "slab_gap_eV": 1.145, "highest_filled_state_shares": {"Si": 0.0, "O": 0.94, "Hf": 0.06, "Ga": 0.0, "Ce": 0.0}, "lowest_empty_state_shares": {"Si": 0.0, "O": 0.03, "Hf": 0.0, "Ga": 0.0, "Ce": 0.97}, "threshold_shift_V": -1.464, "largest_force_left_eV_per_angstrom": 0.074, "dopants": {"Ce": {"effective_coordination_number": 3.97, "oxygen_bond_angstrom": 2.146, "share_of_its_oxygens_on_Si": 0.5, "share_of_its_oxygens_on_Hf": 0.25}, "Ga": {"effective_coordination_number": 4.34, "oxygen_bond_angstrom": 1.881, "share_of_its_oxygens_on_Si": 0.53, "share_of_its_oxygens_on_Hf": 0.47}}, "Si_O_Si_bridges": 38, "oxygens_on_one_Si": 20, "O_O_bonds": 0}, "structure_from_the_learned_potentials": {"cell_angstrom": [10.5, 10.5, 29.0], "elements": "Si O O O O O Si O O O O O Si Si O Si O O O Si O O O Si O Si Si Si O O Si Si O Si Si Si O O O Si Si O Si O O Si O O O O O Si O Si O O O O Si O Si O Si O O O O O O O O O O O O O O O Hf Hf O O O O O Hf Hf Hf Hf O O O O O O O Hf O Hf Hf O Hf O Hf Hf O O O O O Hf O O O O O O Hf O O O Hf O O Hf Hf O Hf O O Hf O Hf Hf O Hf O O O O O O Hf Hf O Ga O O O Ce O Ga O Ga O Ce Ce O O O O Ga Ce O O O", "tags": "1101111100111111100001001000011101100010000010000010101010100010111001111112221212212121112122112122222122211121121221121211111222122122111222111111111111111111111111", "positions_angstrom": [[10.254, 2.848, 11.388], [0.547, 5.463, 16.339], [5.498, 1.942, 7.75], [5.381, 7.48, 11.752], [9.987, 1.664, 10.254], [3.648, 7.97, 9.752], [2.566, 6.826, 9.388], [4.402, 1.809, 12.328], [8.62, 5.064, 6.65], [3.021, 6.167, 7.956], [7.355, 0.842, 13.227], [9.115, 3.945, 11.103], [4.966, 8.452, 10.541], [0.244, 3.871, 16.615], [7.874, 8.901, 12.696], [7.182, 5.063, 14.933], [4.953, 4.89, 11.855], [2.45, 4.68, 5.747], [6.457, 4.384, 7.979], [3.416, 8.642, 6.211], [3.221, 0.674, 7.39], [8.341, 5.751, 9.167], [1.993, 8.897, 7.007], [6.089, 3.212, 6.928], [2.264, 4.948, 13.444], [8.752, 9.887, 7.272], [2.376, 6.126, 6.442], [6.188, 8.374, 7.762], [5.011, 3.895, 5.924], [3.965, 1.629, 9.87], [0.398, 1.941, 14.269], [4.982, 0.983, 11.035], [9.232, 0.253, 5.973], [8.68, 5.478, 10.74], [3.843, 8.918, 14.604], [0.744, 7.982, 7.534], [3.233, 3.182, 7.743], [9.786, 8.64, 7.445], [1.128, 7.6, 9.076], [7.53, 5.58, 7.766], [8.826, 3.444, 6.551], [0.48, 1.343, 7.59], [0.002, 1.269, 6.031], [3.533, 9.895, 5.181], [2.334, 5.972, 10.71], [3.462, 3.5, 6.143], [7.404, 2.807, 6.08], [4.726, 8.61, 7.144], [8.807, 0.345, 8.592], [3.287, 2.171, 5.237], [8.531, 5.925, 15.128], [3.953, 1.818, 8.292], [10.467, 0.631, 15.156], [2.821, 0.724, 5.784], [1.961, 2.064, 13.883], [9.991, 2.781, 5.624], [6.537, 1.06, 10.666], [9.069, 2.975, 8.093], [5.965, 6.056, 12.287], [6.768, 6.92, 7.344], [9.789, 1.638, 8.65], [0.836, 6.633, 6.604], [10.049, 9.969, 16.227], [7.237, 9.408, 7.098], [4.623, 9.898, 11.157], [1.225, 3.323, 11.058], [10.071, 2.034, 12.81], [3.229, 7.18, 5.53], [1.272, 0.677, 5.27], [9.857, 6.451, 11.236], [0.656, 7.153, 14.263], [6.151, 8.553, 9.39], [0.91, 5.081, 19.449], [9.021, 5.455, 20.198], [1.665, 3.393, 17.284], [10.054, 5.434, 23.77], [1.997, 5.44, 23.809], [7.565, 3.692, 22.001], [2.566, 5.346, 18.269], [0.849, 0.184, 23.39], [3.91, 3.683, 18.299], [10.092, 3.684, 21.813], [1.998, 8.934, 23.809], [3.171, 5.61, 16.248], [4.799, 5.446, 23.751], [10.406, 0.299, 19.622], [3.43, 8.939, 22.275], [9.912, 3.647, 19.674], [2.386, 8.906, 18.366], [1.554, 0.267, 18.181], [4.8, 1.945, 23.753], [0.877, 8.947, 19.781], [10.091, 7.186, 21.813], [4.84, 7.191, 21.792], [3.681, 1.846, 20.207], [6.232, 2.191, 19.829], [8.682, 5.442, 22.297], [9.167, 7.392, 17.939], [8.682, 1.942, 22.297], [0.85, 7.187, 23.392], [7.567, 7.194, 22.002], [6.09, 0.194, 23.385], [4.799, 8.943, 23.749], [2.604, 1.98, 18.509], [0.851, 3.686, 23.392], [2.311, 0.186, 21.991], [4.839, 3.689, 21.796], [0.662, 8.824, 16.472], [8.922, 9.022, 20.124], [6.189, 5.583, 19.478], [6.092, 3.693, 23.384], [10.458, 3.202, 15.17], [3.628, 8.942, 20.019], [7.239, 5.444, 23.814], [5.513, 9.117, 14.64], [2.314, 3.689, 21.994], [10.054, 8.942, 23.769], [7.813, 9.021, 18.439], [9.017, 1.837, 20.169], [2.001, 1.935, 23.809], [9.423, 10.371, 17.725], [6.092, 7.194, 23.381], [6.333, 8.385, 17.08], [1.487, 7.118, 18.294], [5.109, 7.213, 19.78], [9.892, 7.113, 15.96], [8.886, 8.998, 15.464], [3.431, 1.938, 22.277], [7.242, 1.945, 23.819], [7.564, 0.195, 22.003], [5.231, 3.875, 19.77], [7.239, 8.945, 23.815], [3.43, 5.441, 22.277], [5.348, 0.444, 19.748], [2.311, 7.189, 21.99], [8.682, 8.944, 22.296], [6.283, 8.848, 19.825], [7.266, 3.552, 14.413], [3.986, 7.107, 18.116], [4.838, 0.192, 21.796], [10.059, 1.936, 23.766], [10.09, 0.182, 21.81], [10.355, 7.029, 19.61], [5.476, 10.321, 16.597], [6.209, 6.01, 13.916], [7.421, 9.656, 14.33], [4.844, 1.409, 15.14], [9.576, 3.626, 17.683], [6.693, 0.196, 18.19], [0.786, 7.683, 12.057], [4.166, 0.534, 18.046], [2.112, 6.111, 14.829], [3.534, 7.366, 14.303], [6.607, 1.895, 14.556], [3.04, 9.923, 13.672], [5.046, 6.793, 16.171], [3.04, 4.021, 11.877], [10.426, 9.385, 11.656], [3.658, 9.141, 16.25], [6.317, 5.155, 16.309], [7.371, 5.789, 11.592], [3.536, 1.17, 13.854], [8.313, 10.487, 11.517], [7.183, 0.499, 15.684], [3.63, 5.497, 20.147], [0.961, 2.154, 19.691]]}, "structure_after_r2SCAN": {"cell_angstrom": [10.5, 10.5, 29.0], "elements": "Si O O O O O Si O O O O O Si Si O Si O O O Si O O O Si O Si Si Si O O Si Si O Si Si Si O O O Si Si O Si O O Si O O O O O Si O Si O O O O Si O Si O Si O O O O O O O O O O O O O O O Hf Hf O O O O O Hf Hf Hf Hf O O O O O O O Hf O Hf Hf O Hf O Hf Hf O O O O O Hf O O O O O O Hf O O O Hf O O Hf Hf O Hf O O Hf O Hf Hf O Hf O O O O O O Hf Hf O Ga O O O Ce O Ga O Ga O Ce Ce O O O O Ga Ce O O O", "tags": "1101111100111111100001001000011101100010000010000010101010100010111001111112221212212121112122112122222122211121121221121211111222122122111222111111111111111111111111", "positions_angstrom": [[10.289, 2.953, 11.292], [0.561, 5.881, 16.129], [5.498, 1.942, 7.75], [5.307, 7.5, 11.667], [10.004, 1.698, 10.244], [3.606, 8.104, 9.7], [2.582, 6.896, 9.359], [4.449, 1.964, 12.248], [8.62, 5.064, 6.65], [3.021, 6.167, 7.956], [7.428, 1.098, 13.08], [9.101, 3.992, 11.0], [4.936, 8.534, 10.509], [0.251, 4.294, 16.468], [7.735, 9.037, 12.665], [7.192, 5.347, 14.9], [4.904, 4.927, 12.016], [2.45, 4.68, 5.747], [6.457, 4.384, 7.979], [3.416, 8.642, 6.211], [3.221, 0.674, 7.39], [8.347, 5.813, 9.143], [1.993, 8.897, 7.007], [6.089, 3.212, 6.928], [1.929, 5.447, 13.296], [8.752, 9.887, 7.272], [2.376, 6.126, 6.442], [6.188, 8.374, 7.762], [5.011, 3.895, 5.924], [3.907, 1.588, 9.848], [0.465, 2.306, 14.199], [4.969, 1.056, 11.001], [9.232, 0.253, 5.973], [8.654, 5.53, 10.716], [3.78, 9.254, 14.532], [0.744, 7.982, 7.534], [3.233, 3.182, 7.743], [9.786, 8.64, 7.445], [1.117, 7.613, 9.072], [7.53, 5.58, 7.766], [8.826, 3.444, 6.551], [0.48, 1.343, 7.59], [0.002, 1.269, 6.031], [3.533, 9.895, 5.181], [2.395, 6.05, 10.679], [3.462, 3.5, 6.143], [7.404, 2.807, 6.08], [4.726, 8.61, 7.144], [8.807, 0.345, 8.592], [3.287, 2.171, 5.237], [8.5, 6.276, 15.073], [3.953, 1.818, 8.292], [10.585, 1.005, 15.089], [2.821, 0.724, 5.784], [2.046, 2.499, 13.816], [9.991, 2.781, 5.624], [6.502, 1.123, 10.547], [9.069, 2.975, 8.093], [5.933, 6.133, 12.268], [6.768, 6.92, 7.344], [9.789, 1.638, 8.65], [0.836, 6.633, 6.604], [10.078, 10.358, 16.126], [7.237, 9.408, 7.098], [4.655, 9.961, 11.194], [1.249, 3.439, 10.927], [10.162, 2.261, 12.761], [3.229, 7.18, 5.53], [1.272, 0.677, 5.27], [9.823, 6.488, 11.24], [0.591, 7.626, 14.183], [6.138, 8.598, 9.379], [0.912, 5.512, 19.33], [9.014, 5.905, 20.034], [1.659, 3.826, 17.136], [10.05, 5.895, 23.611], [1.993, 5.9, 23.65], [7.561, 4.152, 21.842], [2.573, 5.771, 18.173], [0.845, 0.645, 23.231], [3.908, 4.117, 18.168], [10.087, 4.144, 21.653], [1.994, 9.394, 23.65], [3.186, 5.955, 16.122], [4.794, 5.906, 23.592], [10.404, 0.749, 19.481], [3.425, 9.399, 22.116], [9.909, 4.093, 19.526], [2.335, 9.317, 18.194], [1.537, 0.701, 18.022], [4.796, 2.406, 23.594], [0.856, 9.377, 19.615], [10.087, 7.646, 21.654], [4.836, 7.651, 21.633], [3.671, 2.277, 20.048], [6.224, 2.648, 19.663], [8.678, 5.902, 22.138], [9.134, 7.813, 17.814], [8.677, 2.402, 22.138], [0.845, 7.647, 23.232], [7.563, 7.654, 21.842], [6.086, 0.654, 23.225], [4.795, 9.404, 23.59], [2.603, 2.408, 18.358], [0.846, 4.146, 23.232], [2.307, 0.646, 21.832], [4.835, 4.15, 21.637], [0.673, 9.209, 16.395], [8.907, 9.489, 19.971], [6.165, 6.066, 19.274], [6.087, 4.153, 23.225], [10.475, 3.585, 15.037], [3.613, 9.381, 19.84], [7.235, 5.904, 23.655], [5.445, 9.452, 14.525], [2.309, 4.15, 21.835], [10.05, 9.403, 23.61], [7.797, 9.459, 18.313], [9.015, 2.286, 19.995], [1.997, 2.396, 23.65], [9.406, 10.789, 17.578], [6.087, 7.654, 23.222], [6.327, 8.771, 16.947], [1.444, 7.516, 18.131], [5.085, 7.688, 19.629], [9.82, 7.517, 15.886], [8.931, 9.391, 15.322], [3.426, 2.399, 22.118], [7.238, 2.406, 23.66], [7.559, 0.656, 21.844], [5.245, 4.34, 19.613], [7.235, 9.405, 23.656], [3.425, 5.901, 22.118], [5.332, 0.911, 19.598], [2.306, 7.649, 21.831], [8.677, 9.405, 22.136], [6.268, 9.304, 19.684], [7.331, 3.855, 14.334], [3.952, 7.526, 17.953], [4.834, 0.652, 21.637], [10.055, 2.396, 23.606], [10.085, 0.643, 21.651], [10.348, 7.458, 19.483], [5.449, 10.706, 16.48], [6.208, 6.265, 13.875], [7.378, 9.946, 14.234], [4.887, 1.786, 15.021], [9.563, 4.125, 17.517], [6.674, 0.625, 18.034], [0.756, 7.762, 12.028], [4.159, 0.996, 17.873], [2.02, 6.481, 14.799], [3.447, 7.713, 14.217], [6.672, 2.192, 14.396], [2.957, 10.274, 13.629], [5.053, 7.122, 16.076], [2.912, 4.248, 11.989], [10.283, 9.41, 11.502], [3.616, 9.528, 16.162], [6.302, 5.445, 16.25], [7.311, 5.812, 11.53], [3.566, 1.47, 13.792], [8.254, 10.53, 11.398], [7.184, 0.802, 15.54], [3.635, 5.954, 19.995], [0.954, 2.601, 19.523]]}, "run_times": ["melt and quench of 2 cells with the learned potential PET-MAD, 64 runs (166 atoms): 2,570 to 5,156 s each on 4 vCPUs (AMD EPYC, Intel Xeon).", "r²SCAN relaxation, 128 runs (166 atoms): 388 to 4,850 s each on 16 vCPUs (AMD EPYC, Intel Xeon).", "HSE06 single point, 4 runs (166 atoms): 879 to 1,239 s each on 16 vCPUs (AMD EPYC, Intel Xeon)."]}